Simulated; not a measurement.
{"formula": "FeCoPt2", "space_group": "P4/mmm", "property": "magnetocrystalline anisotropy and orbital moments", "method": {"name": "r²SCAN with spin–orbit coupling, in the projected form, by second variation, summed by tetrahedra", "program": "dft", "known_error": "On 20 ferromagnetic metals in our tests, given their measured structures and orders, it had the measured easy direction for 16 and the anisotropy constant within a factor of two for 10, but another order can reverse its sign. r²SCAN has no unique form for spins that can tilt. On 60 random magnets with small cells, in the DFT code but with smearing, older PAW data and coarser k-meshes, the spin–orbit part in its multicollinear form, which we trust less, differed from the projected form's by a median of 21%, and had the other sign for 6. In the projected form, second variation came within 10% of self-consistent runs for 56 of the 58 of those that had both."}, "notes": ["The anisotropy field is 2K/M, the magnetic hardness is √(K/μ₀M²), and the bound on the energy product is for a coercivity as large as that field.", "With so heavy an element, second variation can be a third off a self-consistent result.", "The anisotropy is for 0 K, and includes the dipolar energy. We haven't tested the orbital moments against measurements.", "The remaining notes are on the crystal's structure and ground state.", "r²SCAN can give a metal moments that are too large, or that the real one lacks, and can choose the wrong order."], "caution": "The crystal's structure or ground state is in some doubt; see the notes after the results.", "structure": {"cell": {"a": 3.831, "c": 3.721}, "sites": [["Fe", "1a", 0, 0, 0], ["Co", "1c", 0.5, 0.5, 0], ["Pt", "2e", 0, 0.5, 0.5]], "relaxed_in": "r²SCAN", "starting_structure": "a calculated one from the Open Quantum Materials Database"}, "values": {"anisotropy_constant_MJ_per_m3": 10.7, "anisotropy_energy_meV_per_magnetic_atom": 1.8, "easy_axis": "c", "direction_is_clear_of_the_k_point_error": true, "anisotropy_field_T": 21, "magnetic_hardness_parameter": 2.86, "bound_on_the_energy_product_kJ_per_m3": 326, "spin_magnetisation_T": 1.28, "orbital_moments_μB": {"spins along c": {"Fe": 0.068, "Co": 0.089, "Pt": 0.074}, "spins along a": {"Fe": 0.081, "Co": 0.073, "Pt": 0.078}}}, "ground_state": {"method": "r²SCAN", "program": "dft", "energy_above_hull_meV_per_atom": 0, "magnetic_order": "ferromagnetic"}, "notes_on_the_results": {"notes": ["Spin–orbit coupling is added to the collinear state by second variation. In r²SCAN the spin moments within atomic spheres are Fe 3.38, Co 2.14, Pt 0.38 μB. The magnetic atoms are taken to be those of Fe and Co.", "The easy axis is c. Spins at right angles to it, along a, cost 1.82 meV per magnetic atom more, so K = 10.65 MJ/m³, to within about 0.43 from the k-points and how they are summed.", "In meV per magnetic atom, the energy along a less that along c is made of +1.82 from spin–orbit coupling in second variation with smearing, +0.03 from removing the smearing and −0.03 from the dipolar fields between the atoms (without a sample's shape). Half the change in each element's spin–orbit energy is Fe −0.30, Co −0.09, Pt +1.96. That splits what two elements cause together equally between them, and would add up to the first part if second order were exact.", "Orbital moments are means over a site's atoms, projected on orthogonalised (Löwdin) atomic orbitals, in second variation, and positive where parallel to the atom's spin.", "The dipolar part is summed over the spin density of the run without spin–orbit coupling. It leaves out each atom's field on itself, taking an atom to be all the points that lie nearest to it.", "In its projected form, r²SCAN sees the spin density only along the direction that is being tested, so a tilt of the spins away from that direction has no exchange field.", "The finest k-mesh has 5,488 points. The directions' energies are summed on it by tetrahedra, which have no smearing but converge more slowly with the k-mesh. The density, the spin and orbital moments and the elements' shares have a Gaussian smearing of 0.1 eV. The PAW data and the cutoff, of 627 eV, are the defaults of the DFT code.", "The remaining notes are on the crystal's structure and ground state.", "Only estimates put some other structures of this formula higher, so one may still be lower. They rest partly on a stored DFT result in the DFT code's r²SCAN+rVV10, shifted by a fit to the scale of the DFT code's r²SCAN, and partly on a structure that a learned potential relaxed, and DFT didn't."]}, "run_times": {"this_property": ["r²SCAN single point (4 atoms, 686 k-points, spin-polarised): 14 s on 4 vCPUs (Intel Xeon).", "NumPy and SciPy, dipolar sum over the spin density: 2 s on 4 vCPUs (Intel Xeon).", "r²SCAN single point with force-theorem magnetic anisotropy, continued from the converged state (4 atoms, 686 k-points, 5,488-point k-mesh for the non-self-consistent bands, spin-polarised): 1.9 min on 4 vCPUs (Intel Xeon).", "Together these used 8.7 vCPU-minutes."]}}